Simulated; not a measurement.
{"formula": "YPtSi3", "space_group": "P2/m", "property": "Bader charges", "method": {"name": "r²SCAN, with Bader's analysis of the density", "program": "our DFT code", "known_error": "In our tests on over 100 crystals, our DFT code's and VASP's mean charges of an element differed by 0.01 e in the median, and by about 0.3 e at most, in perchlorates, where our DFT code's match a calculation with all the electrons."}, "notes": ["Sites are numbered by element in the order of the structure's list, and are given only where an element's atoms differ by 0.05 e or more.", "A Bader charge is not an oxidation state: in a salt it's usually smaller, and in an alloy it also counts how the atoms share the space.", "Our own script averages the atoms' charges, and gives any maximum of the density on a bond between two like atoms of a non-metal or metalloid to those atoms.", "Electrons between the atoms, as in an electride, count as an atom's unless the density has a maximum there.", "The values leave out spin–orbit coupling."], "structure": {"cell": {"a": 4.132, "b": 4.046, "c": 10.921, "beta": 100.84}, "sites": [["Y", "2m", 0.1693, 0, 0.3403], ["Pt", "2n", 0.3637, 0.5, 0.7773], ["Si", "2m", 0.472, 0, 0.1052], ["Si", "2n", 0.0685, 0.5, 0.1088], ["Si", "2n", 0.2788, 0.5, 0.5569]], "relaxed_in": "r²SCAN", "starting_structure": "a calculated one from the Alexandria database"}, "values": {"mean_charges_e": {"Y": 1.73, "Pt": -2.21, "Si": 0.16}, "charges_of_unlike_sites_e": {"Si1": 0.43, "Si2": 0.54, "Si3": -0.49}, "mean_basin_volumes_Å3": {"Y": 15.0, "Pt": 25.3, "Si": 16.5}}, "ground_state": {"method": "r²SCAN", "program": "our DFT code", "energy_above_hull_meV_per_atom": 21, "magnetic_order": "none"}, "run_times": {"this_property": ["Our DFT code, r²SCAN single point with Bader charges (10 atoms, 480 k-points): 11 s on 16 vCPUs (AMD EPYC)."]}}